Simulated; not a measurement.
{"material": "amorphous Ge₃₁Si₂₇B₂₃P₁₉ oxide", "nominal_atomic_percent": {"B": 7.72, "Ge": 10.4, "O": 66.44, "P": 6.38, "Si": 9.06}, "how_its_cells_were_made": "The learned potential PET-MAD-S 1.6 cooled 6 melts of about 99 atoms (starting temperature 3700 to 4500 K) at 100 to 120 K/ps, with its pressure corrected to DFT's, to 45% of their starting temperature, and then to 300 K in a few ps. VASP, in r²SCAN+rVV10 without spin, then relaxed each glass's atoms and volume at 0 K. Springs kept the hot anions from pairing. So fast a quench leaves more disorder than a real glass has, and the composition may really crystallise or unmix.", "cell": "Number 6 of 6. One cell's values scatter about the glass's.", "atoms_in_the_cell": {"B": 8, "Ge": 11, "O": 67, "P": 6, "Si": 9}, "structure": {"method": "A learned potential's quench, last relaxed in r²SCAN+rVV10 by our DFT code.", "cubic_cell_side_angstrom": 11.333, "positions_angstrom": {"B": [[3.98, 9.81, 5.26], [6.07, 0.1, 5.94], [3.27, 8.62, 3.07], [10.82, 0.99, 4.87], [11.3, 7.15, 7.68], [0.99, 7.8, 5.78], [2.44, 2.65, 10.04], [9.45, 6.87, 10.59]], "Ge": [[7.51, 9.07, 1.83], [11.23, 8.03, 3.25], [9.79, 1.61, 0.62], [4.12, 6.1, 3.53], [8.98, 5.97, 4.56], [7.35, 3.47, 8.02], [8.29, 4.4, 11.13], [5.6, 10.94, 3.19], [3.88, 3.36, 4.41], [8.0, 10.71, 10.36], [1.03, 1.73, 0.74]], "O": [[2.94, 5.85, 10.08], [8.27, 6.28, 6.12], [2.32, 1.4, 6.84], [5.91, 9.52, 2.24], [8.52, 7.22, 9.65], [2.45, 10.53, 8.23], [0.29, 7.48, 1.65], [9.48, 5.7, 11.25], [1.55, 8.74, 6.59], [4.11, 9.22, 6.53], [8.83, 3.11, 0.77], [10.52, 2.15, 5.46], [8.03, 9.47, 0.27], [1.88, 0.5, 1.69], [8.14, 2.79, 4.38], [9.74, 0.25, 4.31], [6.38, 1.38, 5.63], [5.98, 6.64, 7.05], [2.63, 9.55, 2.27], [10.26, 7.99, 7.9], [6.89, 1.88, 8.55], [7.99, 4.28, 9.43], [0.25, 9.78, 0.48], [5.57, 6.27, 2.48], [3.07, 10.87, 5.15], [8.52, 0.91, 10.88], [3.95, 5.47, 7.89], [5.19, 4.59, 9.96], [5.52, 3.05, 3.77], [4.66, 6.15, 5.16], [9.93, 4.58, 4.89], [5.51, 10.6, 4.96], [2.79, 2.03, 4.31], [4.11, 0.22, 2.54], [4.42, 0.96, 8.45], [8.77, 3.27, 6.99], [7.78, 5.41, 3.34], [3.18, 7.31, 2.71], [2.12, 1.45, 9.5], [9.55, 0.13, 1.79], [9.77, 7.29, 3.79], [4.01, 8.93, 4.16], [10.44, 7.81, 10.81], [4.0, 3.92, 6.02], [7.03, 5.07, 0.93], [7.7, 8.34, 7.39], [2.15, 2.9, 0.02], [11.09, 2.26, 1.82], [7.72, 7.33, 1.76], [3.33, 4.57, 3.26], [8.9, 9.89, 9.1], [6.37, 10.95, 9.77], [0.23, 6.83, 6.35], [6.23, 4.2, 6.94], [8.48, 9.74, 3.18], [6.23, 10.98, 7.18], [1.16, 7.88, 4.41], [6.88, 8.01, 4.99], [11.16, 1.27, 10.86], [3.01, 8.05, 8.68], [0.76, 6.66, 8.68], [3.01, 3.56, 9.18], [3.61, 10.67, 0.18], [10.95, 9.78, 3.15], [6.81, 0.85, 3.1], [1.58, 7.8, 10.92], [0.72, 0.47, 4.86]], "P": [[0.31, 8.34, 0.31], [9.71, 10.68, 3.05], [3.91, 4.85, 9.32], [7.09, 7.37, 6.31], [3.09, 10.88, 1.52], [7.01, 6.0, 2.14]], "Si": [[2.07, 7.09, 9.54], [2.83, 9.15, 7.5], [5.97, 0.56, 8.52], [8.84, 8.38, 8.54], [2.24, 0.88, 5.31], [4.97, 5.23, 6.57], [6.72, 2.08, 4.19], [9.28, 3.19, 5.47], [2.84, 0.75, 8.24]]}}, "density": {"method": "The volume that VASP's r²SCAN+rVV10 gave after the learned potential's quench.", "known_error": "It was 4% from the measured density (root mean square) in 45 oxide glasses and dense films.", "g_per_cm3": 2.73}, "thermal_conductivity": {"method": "Calculated by the harmonic theory of Allen and Feldman, in r²SCAN+rVV10 without spin, by our plane-wave PAW DFT code. That relaxed the cell's atoms again at its volume, to 0.003 eV/Å, and found its force constants by perturbation theory, at 500 eV and Γ. They were interpolated to 4×4×4 wavevectors, with the long-ranged forces of the Born charges. A mode's diffusivity sums its couplings to the others by the heat flux, and we gave that sum's delta function a Gaussian's standard deviation of 1.5 meV, which is four spacings of the lower half of the modes. The modes have Bose–Einstein statistics, and the structure is frozen at every temperature. Anharmonicity, the long free paths of sound waves, any electrons' heat and a film's interfaces are left out.", "known_error": "It usually reads low, and it failed its check on films. For about 55 bulk oxide glasses at room temperature, it gave a median 0.8 of the measured value, and 0.65 to 1.1 for eight in ten. About a quarter of those were measured as diffusivities, which we multiplied by our own heat capacities. For 19 oxide and nitride films the median was 0.8 too, but that range was 0.5 to 1.6, and it predicted the changes between one laboratory's films no better than assuming none. In–Zn and In–Ga–Zn oxides read 0.45 to 0.75, and no oxide of Hf or Zr could be checked. Other temperatures are nearly unchecked, and the cold values can be much lower still, as Si₃N₄'s was at 100 K.", "at_300_k_w_per_m_k": 0.557, "along_x_y_and_z_at_300_k_w_per_m_k": [0.545, 0.605, 0.52], "by_temperature_w_per_m_k": {"100 K": 0.332, "150 K": 0.424, "200 K": 0.483, "250 K": 0.525, "300 K": 0.557, "400 K": 0.601, "500 K": 0.63, "600 K": 0.649}}, "dielectric_response": {"method": "Perturbation theory in r²SCAN+rVV10 by our DFT code, on a shifted 2×2×2 mesh, with the ions' part from the harmonic modes at Γ. One soft mode can dominate that part in a cell.", "known_error": "These weren't themselves checked against measurements. In 356 oxide cells both constants were a median 2% above those of a method in VASP, whose static constant erred by about 25% against measured oxides. That one was 1.6 to 1.8 times too high for five of nine films with much La or Zr, and only 0.4 to 0.6 of the four highest measured constants, those of Nb₂O₅, SrTa₂O₆, LaLuO₃ and a bismuth borate.", "electronic_dielectric_constant": 2.35, "static_dielectric_constant": 4.64, "mean_born_charges_e": {"B": 2.26, "Ge": 3.32, "O": -1.59, "P": 3.57, "Si": 3.38}}, "run_times": ["r²SCAN+rVV10 relaxation, perturbation theory with a field and Allen–Feldman sums in our DFT code (101 atoms): 499 s on 16 vCPUs (AMD EPYC)."]}